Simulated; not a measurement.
{"formula": "AgCrSnS4", "space_group": "Imma", "property": "surface energy and band edges", "of": {"face": "(0 0 1)", "terminations": ["2 S, with 2 Sn at 0.17 Å beneath it as cut", "Ag, with Cr2S4 at 1.13 Å beneath it as cut"]}, "method": {"name": "r²SCAN on a slab, with HSE06 for the band edges that are marked so", "program": "dft"}, "notes": ["The cut breaks 3.6 Ag–S (2.52 Å), 3.6 Cr–S (2.44 Å) and 3.6 Sn–S (2.55 Å) bonds per nm², for the two new faces together.", "The slab's two sides differ, so its energy and stress are their means, and any pair of numbers is in the order of the terminations.", "The slab is bare and stoichiometric. A learned potential (PET-OMat) chose its cut and starting positions, from which r²SCAN relaxed it, with its middle held.", "The values leave out spin–orbit coupling.", "The remaining notes are on the crystal's structure and ground state.", "r²SCAN can choose the wrong magnetic order, or give one to a crystal that really has none."], "caution": "Some of these results are doubtful; see the notes after them.", "structure": {"cell": {"a": 7.307, "b": 7.547, "c": 10.439}, "sites": [["Ag", "4e", 0, 0.25, 0.6419], ["Cr", "4c", 0.25, 0.25, 0.25], ["Sn", "4a", 0, 0, 0], ["S", "8h", 0, 0.0354, 0.2434], ["S", "8i", 0.2403, 0.25, 0.0166]], "relaxed_in": "r²SCAN", "starting_structure": "a calculated one from the Materials Project", "slab": {"atoms": 56, "thickness_A": 20.9, "surface_cell": {"a": 7.31, "b": 7.55, "gamma": 90.0}}}, "values": {"mean_surface_energy_J_per_m2": null, "ionisation_energy_eV": null, "electron_affinity_eV": null}, "ground_state": {"method": "r²SCAN", "program": "dft", "energy_above_hull_meV_per_atom": 0, "magnetic_order": "antiferromagnetic"}, "notes_on_the_results": {"notes": ["Those differ slightly, which adds to the error of any difference between the runs, and can by itself fail a check.", "The slab, or the cell that it's set against, may not have kept the crystal's state of spins and orbitals, since the slab has under a quarter of that cell's gap. So its figures are unreliable, and none is given as a value.", "The remaining notes are on the crystal's structure and ground state.", "Without a U, the gap in r²SCAN of a compound with moments on an open d shell can be several times too narrow."], "on_the_method": {"known_error": "None applies, since it gives no value."}}, "run_times": {"this_property": ["The learned potential PET-OMat, first guess at the structure, which DFT may not use (28 atoms): 9 s on 4 vCPUs (Intel Xeon).", "The learned potential PET-OMat, screening and relaxations of candidate slabs, 4 runs: from 56 s (at most 96 atoms, 1 face) to 8.9 min (at most 197 atoms, 5 faces) on 16 vCPUs, summing to 14 min.", "r²SCAN single point, 29 runs (spin-polarised): from 18 s (28 atoms, 63 k-points) to 16 min (112 atoms, 32 k-points, cell with vacuum) on 16 vCPUs, summing to 1.8 h.", "r²SCAN single point (28 atoms, 9 k-points, spin-polarised, cell with vacuum): 88 s on 4 vCPUs (Intel Xeon).", "r²SCAN relaxation in a fixed cell, 13 runs (spin-polarised, cell with vacuum): from 58 s (28 atoms, 12 k-points, 5 steps) to 12 min (56 atoms, 9 k-points, 14 steps) on 16 vCPUs, summing to 53 min.", "HSE06 single point with band energies (28 atoms, 18 k-points, bands at 1 k-point, spin-polarised): 58 s on 32 vCPUs (Intel Xeon).", "PBEsol+U single point (28 atoms, 4 k-points, spin-polarised): 14 s on 4 vCPUs (AMD EPYC).", "HSE06 single point (28 atoms, 18 k-points, spin-polarised): 3.2 min on 32 vCPUs (AMD EPYC).", "r²SCAN single point with band energies (28 atoms, 18 k-points, bands at 1 k-point, spin-polarised): 38 s on 4 vCPUs (Intel Xeon).", "r²SCAN single point with band energies, 3 runs (spin-polarised): from 21 s (28 atoms, 32 k-points, bands at 1 k-point) to 8.3 min (84 atoms, 9 k-points, bands at 14 k-points, cell with vacuum) on 16 vCPUs (Intel Xeon), summing to 13 min.", "HSE06 single point, 5 runs (spin-polarised, cell with vacuum): from 3.9 min (28 atoms, 9 k-points) to 37 min (56 atoms, 6 k-points) on 16 vCPUs (Intel Xeon), summing to 99 min.", "Together these used 78 vCPU-hours.", "These runs were for 6 cuts of its faces together."]}}